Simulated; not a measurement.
{"formula": "Sr2IrB10", "space_group": "Pbam", "property": "relaxed structure and formation energy", "method": {"name": "r²SCAN", "program": "dft", "known_error": "On alloys and other crystals with few anions or none in our tests, it missed measured formation enthalpies by 0.05 eV per atom and volumes by 1.5% on average. Its competing phases and elements may have used any of our builds. Put on one zero, their energies agreed within 0.13 meV per atom in nine of ten, but about one magnetic run in fifty ended in another state."}, "notes": ["A learned potential took the relaxation's first steps, and DFT finished it. No distortion of lower symmetry was looked for, except any that an order of spins or orbitals brings, so the crystal may be unstable against one.", "The values with spin–orbit coupling rest on a further run, with no atom moved. All the others leave it out.", "The hull is built from a list of measured and predicted phases of these elements, in the same method. Most of those were relaxed by a learned potential and then loosely by DFT, which in a few left the potential's cell as it was.", "In our tests the cohesive energies of 22 transition metals missed by 0.4 eV per atom on average, and a compound carries its elements' errors in proportion.", "The states at the Fermi level are averaged over about 0.1 eV.", "A label such as B1 counts that element's sites, in the structure's order.", "The formation energy is relative to fcc Sr (ferromagnetic in r²SCAN, unlike the real metal; the moments lower that metal by about 8 meV per Sr atom), fcc Ir and α-rhombohedral B.", "Our list of phases has no other structure of this formula, so none was compared."], "values": {"formation_energy_eV_per_atom": -0.475, "energy_above_hull_meV_per_atom": 91, "cohesive_energy_eV_per_atom": 6.06, "band_gap_eV": 0.0, "states_at_fermi_level_per_eV_per_atom": 0.19, "unenhanced_sommerfeld_coefficient_mJ_per_K2_per_mol_of_atoms": 0.45, "density_g_per_cm3": 5.53, "volume_Å3_per_atom": 10.98, "magnetic_order": "none", "formation_energy_with_spin_orbit_eV_per_atom": -0.475, "band_gap_with_spin_orbit_eV": 0.0, "states_at_fermi_level_with_spin_orbit_per_eV_per_atom": 0.18, "dimensions_of_bonding": 3, "is_polar": false, "nearest_neighbours_Å": {"B–B": 1.71, "Ir–B": 2.23, "Sr–B": 2.98}, "neighbours": {"Sr": "20 B at 2.98 to 3.08 Å and 2 Ir at 3.15 Å", "Ir": "8 B (4 at 2.23, 2 at 2.24 and 2 at 2.26 Å) and 4 Sr at 3.15 Å", "B1": "4 B (1 at 1.72, 1 at 1.77 and 2 at 1.80 Å), 1 Ir at 2.24 Å and 4 Sr (2 at 3.00 and 2 at 3.05 Å)", "B2": "4 B (1 at 1.73, 1 at 1.78 and 2 at 1.81 Å), 1 Ir at 2.26 Å and 4 Sr (2 at 3.01 and 2 at 3.04 Å)", "B3": "5 B (1 at 1.72, 3 at 1.77 and 1 at 1.78 Å) and 4 Sr (2 at 3.01 and 2 at 3.02 Å)", "B4": "4 B at 1.71 to 1.81 Å, 1 Ir at 2.23 Å and 4 Sr (1 at 2.98, 1 at 2.99 and 2 at 3.08 Å)"}, "shortest_distances_of_other_pairs_Å": {"Sr–Sr": 3.93}, "lowest_mixture_of_other_formulas": [{"formula": "SrB6", "space_group": "Pm-3m", "share_of_atoms": 0.808, "formation_energy_eV_per_atom": -0.527, "structure_is_from": "the Materials Project"}, {"formula": "SrIr2B2", "space_group": "Fddd", "share_of_atoms": 0.192, "formation_energy_eV_per_atom": -0.728, "structure_is_from": "the Materials Project"}], "energy_above_that_mixture_meV_per_atom": 91}, "structure": {"cell": {"a": 5.801, "b": 11.572, "c": 4.253}, "sites": [["Sr", "4g", 0.2052, 0.3647, 0], ["Ir", "2b", 0, 0, 0.5], ["B", "4h", 0.0512, 0.1917, 0.5], ["B", "4h", 0.1209, 0.5436, 0.5], ["B", "4h", 0.1446, 0.6966, 0.5], ["B", "8i", 0.2137, 0.1171, 0.2008]], "relaxed_in": "r²SCAN", "before_relaxation": {"source": "a calculated one from the Alexandria database", "space_group": "Pbam", "cell": {"a": 5.818, "b": 11.604, "c": 4.269}, "sites": [["Sr", "4g", 0.2057, 0.3645, 0], ["Ir", "2b", 0, 0, 0.5], ["B", "4h", 0.0526, 0.192, 0.5], ["B", "4h", 0.12, 0.5437, 0.5], ["B", "4h", 0.1438, 0.6967, 0.5], ["B", "8i", 0.2147, 0.1175, 0.2006]]}}, "notes_on_the_results": {"notes": ["No lower state came from starting with parallel or opposed spins."]}, "run_times": {"relaxation_and_ground_state": ["The learned potential PET-MAD, first guess at the structure, which DFT may not use (26 atoms): 11 s on 4 vCPUs (Intel Xeon).", "r²SCAN single point, 3 runs (26 atoms): from 17 s (32 k-points, spin-polarised) to 33 s (120 k-points, light settings) on 4 vCPUs, summing to 74 s.", "r²SCAN single point, 9 runs: from 6 s (26 atoms, 144 k-points, light settings) to 38 s (52 atoms, 60 k-points, spin-polarised, light settings) on 16 vCPUs, summing to 3.0 min.", "r²SCAN relaxation (26 atoms, 140 k-points, 6 steps): 14 s on 16 vCPUs (AMD EPYC).", "r²SCAN single point with band energies (26 atoms, 180 k-points, bands at 156 k-points): 10 s on 16 vCPUs (AMD EPYC).", "r²SCAN single point with density of states (26 atoms, 64 k-points, 512-point k-mesh for the density of states): 14 s on 16 vCPUs (AMD EPYC).", "r²SCAN+SOC single point with density of states (26 atoms, 64 k-points, 512-point k-mesh for the density of states): 46 s on 16 vCPUs (AMD EPYC).", "Together these used 75 vCPU-minutes."]}}